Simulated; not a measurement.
{"material": "amorphous Bi₆₅Ta₂₂W₁₃ oxide", "family": "optical oxide films and glasses", "design": {"base": "Bi", "second": "Ta", "second_percent": 22, "third": "W", "third_percent": 13, "fourth": null, "fourth_percent": 0}, "nominal_atomic_percent": {"Bi": 22.3, "O": 65.69, "Ta": 7.55, "W": 4.46}, "method": "One cell of this glass, which learned potentials quenched from the melt and DFT then relaxed. One cell's values scatter about the glass's. Springs kept the hot anions from pairing. So fast a quench leaves more disorder than a real glass has, and the composition may really crystallise or unmix. VASP then calculated the cells in r²SCAN+rVV10 at one k-point, without spin. A learned potential proposes how the ions follow a strain or a field, and directions in which it slides are pinned. That can leave one cell's modulus a fifth too high. The moduli are Voigt's averages, an upper bound. Neighbours are counted within 1.32 times the cation's usual distance to its three nearest anions, and their means are over the cations. The mean bond length averages each kind of bond's median. The formation energy is from the elements' crystals and molecules, with no correction. The electrons' responses are plain r²SCAN's. The spectrum is of independent electrons on a finer mesh, with the empty bands raised by HSE06's shift. Tauc's line is fitted where α is 30,000 to 200,000 per cm, and no gap is given where it ends well below the cells' lowest transitions. The index is at 633 nm, from ε∞ in a finite field, with that spectrum's dispersion.", "check_against_measurements": {"summary": "Against measurements on dense films and bulk glasses of oxides and oxynitrides, this method's mean error, and its root-mean-square error in a change, were: density 1% low and 5% (45 cases); Young's modulus 18% low and 21% (29 cases); index 1% high and 3% (34 cases); dielectric constant κ 3% low and 37% (76 cases); Tauc gap 13% low and 23% (31 cases, and 1 with no value). Over amorphous materials of all sorts, they were 1% high and 2% for 50 bond lengths, and 1% high and 13% for 53 coordination numbers. No formation energy or thermal conductivity was compared.", "properties": {"density": {"bar": "met", "least_change_taken_as_resolved": "12%"}, "Young's modulus": {"bar": "missed, with an error in a change of 21% (23% among films), against a bar of 11% and 64% for predicting no change", "least_change_taken_as_resolved": "26%"}, "refractive index": {"bar": "missed, with an error in a change of 4.1% among films, against a bar of 3.5% and 19% for predicting no change", "least_change_taken_as_resolved": "7%"}, "dielectric constant κ": {"bar": "missed, with an error in a change of 37% (45% among films), against a bar of 15% and 90% for predicting no change", "least_change_taken_as_resolved": "57%"}, "Tauc gap": {"bar": "missed, with an error in a change of 23%, against a bar of 9% and 39% for predicting no change", "least_change_taken_as_resolved": "26%"}, "mean bond length": {"bar": "missed, with an error in a change of 2.7% among films, against a bar of 2% and 22% for predicting no change", "least_change_taken_as_resolved": "4%"}, "mean coordination number": {"bar": "missed, with an error in a change of 13% (15% among films), against a bar of 10% and 69% for predicting no change", "least_change_taken_as_resolved": "17%"}}}, "atoms_in_the_cell": {"Bi": 23, "O": 67, "Ta": 7, "W": 5}, "density_g_per_cm3": 7.95, "youngs_modulus_gpa": 46.145, "mean_coordination": 5.371, "mean_bond_length_angstrom": 2.171, "formation_energy_ev_per_atom": -1.951, "bulk_modulus_gpa": 38.557, "shear_modulus_gpa": 17.741, "failures": [], "structure_from_the_learned_potential": {"cubic_cell_side_angstrom": 12.045, "positions_angstrom": {"Bi": [[9.688, 7.622, 6.674], [7.21, 10.166, 7.801], [11.928, 1.5, 4.329], [4.408, 7.852, 10.267], [0.326, 10.737, 9.576], [3.17, 7.724, 4.263], [5.518, 11.175, 3.239], [1.858, 1.511, 7.259], [2.595, 4.5, 9.96], [0.799, 4.974, 6.149], [11.038, 8.561, 0.284], [8.318, 6.902, 1.693], [0.831, 1.55, 0.451], [6.11, 4.227, 11.367], [4.201, 5.415, 6.878], [0.693, 9.719, 5.832], [9.578, 4.342, 11.672], [7.868, 1.2, 5.022], [6.113, 3.99, 3.545], [7.391, 1.607, 9.043], [3.858, 10.313, 7.544], [8.899, 10.247, 2.882], [7.009, 10.707, 11.526]], "O": [[1.301, 3.267, 1.814], [10.485, 6.937, 1.724], [0.524, 10.859, 3.904], [3.876, 0.399, 8.972], [9.629, 0.047, 1.704], [0.113, 7.093, 7.237], [6.524, 7.469, 11.008], [5.847, 2.664, 10.074], [7.924, 8.234, 3.237], [10.414, 8.024, 4.551], [1.273, 6.233, 2.256], [1.692, 0.294, 2.05], [6.835, 11.635, 9.401], [7.002, 10.72, 1.777], [0.186, 10.759, 0.576], [8.482, 9.059, 9.974], [11.355, 5.433, 4.052], [2.618, 9.684, 2.137], [10.387, 2.933, 4.8], [1.25, 2.779, 5.548], [8.383, 0.094, 7.062], [1.296, 6.119, 10.312], [2.114, 5.418, 7.964], [4.94, 7.281, 5.671], [0.073, 3.439, 10.961], [1.389, 10.799, 7.786], [0.254, 8.584, 9.673], [9.502, 5.643, 6.021], [4.983, 11.424, 11.689], [5.67, 10.775, 6.556], [10.554, 10.313, 7.366], [5.385, 9.121, 3.782], [4.401, 5.729, 9.808], [2.262, 10.801, 10.603], [7.844, 3.241, 0.339], [9.127, 9.167, 0.92], [1.01, 7.81, 4.495], [7.769, 3.775, 4.854], [2.964, 4.989, 0.167], [3.577, 3.17, 7.249], [8.883, 5.109, 2.805], [0.162, 3.439, 8.202], [9.628, 6.907, 11.123], [9.718, 3.038, 9.971], [2.78, 1.603, 11.612], [10.56, 1.162, 8.37], [2.665, 5.842, 5.439], [4.998, 3.976, 5.348], [6.391, 6.162, 3.63], [0.123, 0.454, 6.181], [5.396, 9.072, 8.839], [7.338, 11.29, 4.278], [2.819, 9.367, 5.645], [8.229, 6.841, 8.426], [3.633, 4.699, 2.845], [2.874, 8.049, 8.561], [10.225, 2.443, 0.867], [10.0, 0.242, 4.957], [3.453, 0.71, 6.076], [7.814, 1.802, 2.665], [7.684, 8.172, 5.946], [0.481, 1.108, 10.008], [11.989, 8.884, 2.243], [6.237, 1.819, 7.195], [7.86, 0.654, 11.766], [7.805, 5.186, 10.587], [5.609, 1.641, 4.437]], "Ta": [[4.772, 2.108, 6.12], [11.615, 7.212, 3.394], [6.458, 7.786, 4.592], [10.287, 12.038, 6.881], [3.54, 0.097, 10.732], [1.208, 7.243, 8.786], [9.498, 4.554, 4.501]], "W": [[1.119, 10.585, 2.164], [2.251, 4.803, 1.781], [8.152, 7.316, 10.132], [8.713, 1.478, 1.151], [11.46, 2.527, 9.517]]}}, "structure_relaxed_by_dft": {"cubic_cell_side_angstrom": 11.898, "positions_angstrom": {"Bi": [[9.566, 7.51, 6.649], [7.151, 9.94, 7.692], [11.829, 1.429, 4.211], [4.318, 7.699, 10.135], [0.546, 10.832, 9.751], [3.11, 7.675, 4.108], [5.493, 11.158, 3.271], [1.801, 1.339, 7.271], [2.445, 4.426, 9.779], [0.721, 4.854, 6.014], [10.78, 8.426, 0.159], [8.001, 6.636, 1.704], [1.012, 1.688, 0.394], [5.867, 3.94, 11.338], [4.09, 5.388, 6.776], [0.711, 9.649, 5.731], [9.374, 4.226, 11.579], [7.79, 1.215, 5.037], [5.979, 3.843, 3.466], [7.269, 1.448, 9.031], [3.835, 10.21, 7.483], [8.889, 10.121, 2.898], [7.011, 10.421, 11.489]], "O": [[1.373, 3.303, 1.946], [10.185, 6.904, 1.717], [0.475, 10.736, 3.755], [3.927, 0.463, 8.723], [9.774, 0.077, 1.867], [0.011, 7.16, 7.142], [6.372, 7.322, 10.987], [5.497, 2.178, 10.202], [7.8, 8.166, 3.099], [10.227, 7.946, 4.54], [1.226, 6.28, 2.225], [1.75, 0.252, 1.934], [6.713, 11.349, 9.333], [7.041, 10.811, 1.809], [0.251, 10.52, 0.389], [8.349, 8.798, 9.806], [11.169, 5.356, 3.914], [2.563, 9.445, 2.106], [10.239, 2.831, 4.764], [1.215, 2.734, 5.459], [8.346, 0.156, 7.159], [1.159, 6.087, 10.163], [2.008, 5.404, 7.813], [4.878, 7.132, 5.496], [11.842, 3.525, 10.875], [1.463, 10.9, 7.811], [0.4, 8.642, 9.64], [9.4, 5.514, 5.928], [5.095, 11.527, 11.663], [5.63, 10.663, 6.443], [10.359, 10.028, 7.139], [5.281, 9.036, 3.667], [4.318, 5.569, 9.662], [2.473, 11.176, 10.683], [7.644, 2.998, 0.349], [8.967, 9.294, 0.766], [0.94, 7.818, 4.405], [7.617, 3.718, 4.816], [2.838, 5.009, 0.117], [3.567, 3.136, 7.295], [8.758, 4.846, 2.647], [0.036, 3.54, 8.086], [9.435, 6.631, 10.895], [9.509, 2.944, 9.825], [2.977, 1.996, 11.496], [10.645, 1.054, 8.316], [2.563, 5.751, 5.276], [4.83, 3.883, 5.256], [6.427, 6.066, 3.463], [0.188, 0.343, 6.052], [5.399, 8.824, 8.687], [7.312, 11.099, 4.337], [2.838, 9.315, 5.535], [7.879, 6.6, 8.27], [3.727, 4.875, 2.739], [2.857, 7.941, 8.375], [10.112, 2.408, 0.887], [9.887, 0.172, 4.918], [3.377, 0.658, 5.988], [7.742, 1.691, 2.69], [7.567, 8.16, 5.827], [0.656, 1.313, 9.942], [11.726, 8.812, 2.142], [6.21, 1.817, 7.141], [8.088, 0.432, 11.571], [7.502, 4.961, 10.471], [5.556, 1.589, 4.42]], "Ta": [[4.676, 2.068, 6.138], [11.393, 7.167, 3.309], [6.377, 7.725, 4.473], [10.205, 11.803, 6.805], [3.889, 0.544, 10.581], [1.148, 7.234, 8.661], [9.37, 4.436, 4.407]], "W": [[1.11, 10.421, 2.032], [2.255, 4.87, 1.779], [7.911, 7.066, 9.977], [8.684, 1.334, 1.188], [11.273, 2.564, 9.395]]}}, "run_times": ["melt and quench on the learned potential PET-MAD-S 1.6, 6 runs (99 to 102 atoms): 8,668 to 11,839 s each on 4 vCPUs (AMD EPYC, Intel Xeon).", "r²SCAN+rVV10 relaxation in VASP, 6 runs (99 to 102 atoms): 453 to 3,920 s each on 16 vCPUs (AMD EPYC, Intel Xeon).", "r²SCAN response to a field in VASP, 3 runs (99 to 102 atoms): 3,486 to 6,169 s each on 16 vCPUs (AMD EPYC).", "a step, with no result, 3 runs: 3,950 to 4,639 s each on 16 vCPUs (AMD EPYC).", "r²SCAN+rVV10 force constants in VASP, 2 runs (99 to 102 atoms): 501 to 652 s each on 16 vCPUs (Intel Xeon).", "r²SCAN+rVV10 elastic constants in VASP, 5 runs (99 to 102 atoms): 816 to 1,311 s each on 16 vCPUs (AMD EPYC, Intel Xeon).", "HSE06 levels in VASP, 4 runs (99 to 102 atoms): 251 to 350 s each on 16 vCPUs (AMD EPYC, Intel Xeon).", "r²SCAN optical spectrum in VASP, 4 runs (99 to 102 atoms): 517 to 801 s each on 16 vCPUs (AMD EPYC, Intel Xeon).", "r²SCAN response to a field in VASP, with no result: 9,353 s on 16 vCPUs (AMD EPYC).", "r²SCAN+rVV10 elastic constants in VASP, with no result: 1,165 s on 16 vCPUs (Intel Xeon)."]}